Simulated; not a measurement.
{"formula": "Hf3Si2", "space_group": "P4/mbm", "property": "relaxed structure and ground state", "method": {"name": "revPBE+D3", "program": "dft", "in_general": "The crystal is relaxed with density functional theory in a plane-wave PAW code, using revPBE+D3, with spin. That is revPBE, a GGA functional, with the D3(BJ) correction for dispersion forces. DFT starts from a learned potential's guess (PET-MAD or PET-OMat) where that lies near the starting structure, and from the starting structure too where the guess goes far. A few collinear magnetic orders are tried wherever a moment survives, and the relaxation keeps the starting symmetry unless such an order lowers it. All this is at 0 K, for perfectly ordered crystals, without zero-point energy, spin–orbit coupling or a Hubbard U."}, "structure": {"cell": {"a": 6.955, "c": 3.594}, "sites": [["Hf", "2a", 0, 0, 0], ["Hf", "4h", 0.1742, 0.6742, 0.5], ["Si", "4g", 0.3766, 0.8766, 0]], "relaxed_in": "revPBE+D3", "starting_structure": "a calculated one from the Materials Project", "before_relaxation": {"space_group": "P4/mbm", "cell": {"a": 6.99, "c": 3.663}, "sites": [["Hf", "2a", 0, 0, 0], ["Hf", "4h", 0.1732, 0.6732, 0.5], ["Si", "4g", 0.3764, 0.8764, 0]]}}, "values": {"volume_Å3_per_atom": 17.39, "density_g_per_cm3": 11.3, "formation_energy_eV_per_atom": -0.923, "band_gap_eV": 0.0, "magnetic_order": "none"}, "notes_on_the_results": {"notes": ["Relaxed Hf₃Si₂: space group P4/mbm, 10 atoms in the primitive cell, 17.39 Å³ per atom, 11.30 g/cm³", "Neighbours: Hf1 has 4 Si at 2.76 Å and 10 Hf (8 at 3.14 and 2 at 3.59 Å). Hf2 has 6 Si (2 at 2.68 and 4 at 2.76 Å) and 11 Hf at 3.14 to 3.63 Å. Si has 1 Si at 2.43 Å and 8 Hf (2 at 2.68 and 6 at 2.76 Å).", "Formation energy: −0.923 eV per atom, from hcp Hf (space group P6_3/mmc) and Si (space group Fd-3m).", "Magnetism: no moments. No lower state came from starting with parallel or opposed spins.", "Band gap (revPBE+D3): none, so it is a metal. The density of states at the Fermi level, averaged over about 0.1 eV, is 0.69 per eV per atom."]}, "run_times": {"this_calculation": ["revPBE+D3 single point, 12 runs: from 5 s (10 atoms, 192 k-points, light settings) to 62 s (10 atoms, 180 k-points, spin-polarised, light settings) on 4 vCPUs, summing to 5.1 min.", "revPBE+D3 single point (20 atoms, 96 k-points, spin-polarised, light settings): 9 s on 16 vCPUs (AMD EPYC).", "revPBE+D3 relaxation (10 atoms, 216 k-points, 6 steps): 16 s on 4 vCPUs (AMD EPYC).", "revPBE+D3 single point with band energies (10 atoms, 252 k-points, bands at 138 k-points): 16 s on 4 vCPUs (AMD EPYC).", "s-dftd3, D3 dispersion energies at several volumes (10 atoms): 1 s on 4 vCPUs (Intel Xeon).", "Together these used 25 vCPU-minutes."]}}